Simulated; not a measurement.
{"formula": "ZnGa2Te3Se", "space_group": "P1", "property": "second-order optical susceptibility", "method": {"name": "r²SCAN perturbation theory to third order, for the electrons at low frequency with the ions held, on the structure from r²SCAN+rVV10", "program": "The DFT code, with our own scripts for the figures over directions", "known_error": "In our tests on CdTe, ZnGeP₂, GaAs and ZnO, whose gaps in r²SCAN are under 1.5 eV, the largest entries were 1.2, 1.2, 1.35 and 3.2 times those measured with infrared light (ZnO's by Zu et al., arXiv:2304.14532), and a smaller entry was far rougher."}, "notes": ["The response has local fields but no excitons, and keeps r²SCAN's own gap, which is about 1.4 eV on its k-mesh, though a mesh can miss the band edges.", "d is half of χ⁽²⁾, in Voigt's notation with x along a, y along b and z normal to both. Symmetry, and Kleinman's at low frequency, gives the entries that aren't listed, and all change sign in the inverted crystal.", "A powder's d is Kurtz and Perry's root mean square over orientations, which ignores phase matching. The largest d is a size, without its sign.", "The values leave out spin–orbit coupling.", "The remaining notes are on the crystal's structure and ground state.", "The gap in r²SCAN+rVV10 is typically 20 to 30% too narrow, by our tests.", "With spin–orbit coupling a gap in r²SCAN+rVV10 is usually too narrow, so it needn't be nearer the real one than the gap without."], "values": {"powder_d_pm_per_V": 71.1, "largest_d_with_pump_and_harmonic_polarised_alike_pm_per_V": 114, "light_polarised_for_that_d": "at θ = 53° from z and φ = 50° from x", "d_pm_per_V": {"d14": -81.7, "d32": -18.3, "d13": -11.6, "d16": 9.78, "d22": -8.46, "d11": -5.99, "d12": -5.58, "d31": 4.75, "d23": -4.64, "d33": -0.07}, "refractive_indices_for_light_polarised": {"at θ = 59° from z and φ = −49° from x": 2.869, "at θ = 80° from z and φ = 47° from x": 2.942, "at θ = 33° from z and φ = 152° from x": 2.98}, "miller_ratio_pm_per_V": 0.162}, "structure": {"cell": {"a": 5.868, "b": 5.879, "c": 7.085, "alpha": 114.37, "beta": 113.48, "gamma": 90.86}, "sites": [["Zn", "1a", 0, 0, 0], ["Ga", "1a", 0.5206, 0.5226, 0.0012], ["Ga", "1a", 0.7549, 0.2819, 0.5158], ["Te", "1a", 0.1411, 0.121, 0.735], ["Te", "1a", 0.3788, 0.88, 0.2753], ["Te", "1a", 0.9136, 0.4189, 0.2733], ["Se", "1a", 0.6231, 0.6417, 0.7478]], "relaxed_in": "r²SCAN+rVV10", "starting_structure": "a calculated one from the Open Quantum Materials Database"}, "ground_state": {"method": "r²SCAN+rVV10", "program": "dft", "energy_above_hull_meV_per_atom": 12, "magnetic_order": "none"}, "notes_on_the_results": {"notes": ["Miller's ratio is the powder's d over the cube of the mean linear susceptibility. The run bounds its own numerical error at 0.03 pm/V in an entry of d."]}, "run_times": {"this_property": ["r²SCAN DFPT Raman tensors and χ⁽²⁾ with their ground state (7 atoms, 4×4×4 k-mesh, 448-point k-mesh for the density and further k-points of its own for the field's response): 18 min on 16 vCPUs (AMD EPYC)."]}}